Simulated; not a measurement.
{"material": "amorphous Sb₁₇Te₄₇Se₃₆", "nominal_atomic_percent": {"Sb": 17.0, "Se": 36.0, "Te": 47.0}, "how_its_cells_were_made": "A learned potential (a NEP) cooled 6 melts of about 100 atoms (starting temperature 1200 K) at 0.7 K/ps, under 0.3 GPa, and another, PET-MAD, annealed them. VASP, in r²SCAN+rVV10 without spin, then relaxed each glass's atoms and volume at 0 K. The melts were cooled under a load, which was chosen to bring six trial glasses near their measured densities. So fast a quench leaves more disorder than a real glass has, and the composition may really crystallise or unmix.", "cell": "Number 3 of 6. One cell's values scatter about the glass's.", "atoms_in_the_cell": {"Sb": 16, "Se": 35, "Te": 46}, "structure": {"method": "A learned potential's quench, last relaxed in r²SCAN+rVV10 by our DFT code.", "cubic_cell_side_angstrom": 14.815, "positions_angstrom": {"Sb": [[8.41, 0.99, 14.51], [3.46, 0.29, 13.33], [6.93, 13.81, 6.19], [1.87, 5.81, 7.08], [10.97, 7.86, 6.22], [5.29, 11.06, 3.29], [8.74, 9.64, 3.99], [0.02, 13.51, 8.87], [6.21, 8.44, 10.61], [2.01, 9.94, 7.77], [6.13, 0.04, 10.77], [14.02, 7.14, 9.37], [4.71, 9.82, 13.97], [1.54, 10.15, 3.55], [2.21, 3.9, 0.2], [14.24, 1.42, 14.47]], "Se": [[8.1, 10.27, 10.74], [4.14, 9.77, 11.45], [6.34, 8.64, 2.31], [1.2, 2.6, 12.96], [8.51, 1.11, 11.97], [4.85, 1.58, 0.35], [1.81, 7.87, 9.41], [5.13, 7.02, 3.57], [9.87, 5.79, 11.51], [14.18, 10.03, 7.45], [5.24, 8.87, 8.05], [11.12, 0.49, 14.68], [5.27, 12.32, 7.77], [12.8, 0.5, 3.25], [0.68, 8.0, 2.28], [10.71, 10.41, 5.65], [14.58, 5.1, 10.88], [8.47, 13.13, 8.62], [6.83, 10.77, 5.36], [10.68, 13.85, 8.16], [4.42, 1.88, 11.43], [11.34, 13.7, 4.21], [8.6, 3.69, 14.35], [2.18, 8.57, 5.57], [14.02, 11.01, 4.26], [12.01, 2.21, 13.3], [14.42, 13.84, 13.52], [2.74, 12.74, 5.39], [0.79, 1.92, 7.27], [6.85, 11.9, 1.35], [5.3, 13.32, 12.71], [2.23, 10.92, 14.48], [10.64, 8.1, 8.79], [14.12, 5.68, 7.13], [8.55, 7.41, 5.37]], "Te": [[2.37, 4.77, 4.46], [14.53, 4.55, 1.34], [6.62, 3.36, 4.17], [2.42, 3.38, 8.64], [0.17, 8.87, 12.05], [11.71, 4.08, 4.93], [5.06, 5.74, 13.43], [11.04, 2.63, 2.65], [11.1, 6.56, 0.37], [11.66, 4.35, 10.23], [9.01, 10.29, 14.37], [10.94, 9.86, 12.34], [8.66, 12.86, 13.14], [13.05, 9.09, 14.06], [6.53, 1.53, 7.56], [9.13, 10.45, 8.42], [13.23, 2.1, 8.23], [11.47, 13.01, 13.23], [4.52, 2.99, 6.1], [6.72, 4.22, 10.65], [7.53, 0.51, 3.25], [7.08, 7.71, 13.39], [13.69, 7.21, 3.87], [8.39, 6.27, 9.48], [11.54, 8.25, 2.49], [1.19, 6.38, 12.77], [2.87, 1.83, 2.02], [3.91, 14.26, 8.76], [3.31, 7.5, 14.81], [4.46, 5.74, 10.2], [13.73, 11.62, 1.82], [0.25, 3.15, 3.67], [13.41, 11.17, 9.61], [8.99, 12.92, 2.55], [10.3, 0.36, 6.05], [0.85, 14.24, 4.72], [5.43, 4.9, 2.18], [13.59, 0.56, 10.54], [4.89, 14.08, 4.1], [0.57, 13.93, 1.92], [3.16, 12.85, 1.05], [5.31, 6.4, 7.52], [9.83, 2.74, 8.82], [2.22, 12.92, 10.51], [9.21, 4.84, 1.72], [9.6, 4.45, 6.63]]}}, "density": {"method": "The volume that VASP's r²SCAN+rVV10 gave after the learned potential's quench.", "known_error": "It was about 4% under the measured density in 32 chalcogenide glasses and films.", "g_per_cm3": 5.4}, "thermal_conductivity": {"method": "Calculated by the harmonic theory of Allen and Feldman, in r²SCAN+rVV10 without spin, by our plane-wave PAW DFT code. That relaxed the cell's atoms again at its volume, to 0.003 eV/Å, and found its force constants by perturbation theory, at 300 eV and Γ. They were interpolated to 4×4×4 wavevectors. The long-ranged forces of the Born charges are left out in this cell, where the filled and empty levels at that k-point, which may be a defect's, lie within 0.5 eV, and the levels there are smeared by 0.05 eV. A mode's diffusivity sums its couplings to the others by the heat flux, and we gave that sum's delta function a Gaussian's standard deviation of 0.29 meV, which is four spacings of the lower half of the modes. The modes have Bose–Einstein statistics, and the structure is frozen at every temperature. Anharmonicity, the long free paths of sound waves, any electrons' heat and a film's interfaces are left out.", "known_error": "It usually reads low, and it failed its check on changes. For about 35 chalcogenide glasses and films at room temperature, it gave a median of about 0.75 of the measured value, and 0.6 to 1.15 for eight in ten. Most bulk selenides read about 0.7, as did Ge₂Sb₂Te₅, the best-measured film, while one laboratory's films and two Te-rich glasses mostly read high. It followed the changes among bulk Ge–Ga–Se glasses, but among like tellurides it did worse than assuming none. Other temperatures are unchecked, and many such glasses soften or crystallise below 600 K.", "at_300_k_w_per_m_k": 0.138, "along_x_y_and_z_at_300_k_w_per_m_k": [0.139, 0.149, 0.125], "by_temperature_w_per_m_k": {"100 K": 0.13, "150 K": 0.135, "200 K": 0.136, "250 K": 0.137, "300 K": 0.138, "400 K": 0.138, "500 K": 0.138, "600 K": 0.138}}, "run_times": ["r²SCAN+rVV10 relaxation, perturbation theory and Allen–Feldman sums in our DFT code (97 atoms): 1,162 s on 16 vCPUs (AMD EPYC)."]}